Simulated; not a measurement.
{"step": "Ru(CH3)Cl3* → RuCl3* + CH3*", "face": "RuAl(100)", "about": "Part of a network of reactions for the thermal atomic layer deposition of RuAl on itself. The slab was cut from the crystal at rev-vdW-DF2's lattice (a = 2.993 Å), and is 8.8 Å thick, with its lowest 57% of atoms held and Al outermost. In rev-vdW-DF2 it had the lowest surface energy of 8 endings of 5 low-index faces that aren't polar, each in its smallest cell, at chemical potentials midway between those of the film's equilibria with its two neighbouring solids. In rev-vdW-DF2's tests of this slab with Cl, CO and an adatom, a finer k-mesh than the energies' moved an energy of adsorption by up to 0.02 eV (0.9%), a wider cell (where the site was the same) by 0.02 eV (0.9%), and more held layers by 0.02 eV (1.2%), where the percentages are of those energies' mean size.", "method": "Plane-wave PAW DFT in our DFT code. rev-vdW-DF2 made the structures and vibrations, from starts that learned potentials proposed, and r²SCAN+rVV10, optB88-vdW and RPBE are single points on those structures. optB88-vdW is close kin to rev-vdW-DF2, so their agreement shows little, and RPBE has no dispersion, so it binds large fragments too weakly. A star marks what is adsorbed. Each fragment is alone in its cell on a clean face, where a film that grows is crowded and rough. Energies are electronic, with no zero-point energy unless they say so. The slab is Al48Ru36, with its lowest 48 atoms held, in a cell of 1.07 nm² by 25 Å, with a dipole correction. Its k-mesh is 2×2 shifted for structures and 3×3 for energies, which are extrapolated from a Gaussian smearing of 0.2 eV. Each energy had a search for lower electronic states. rev-vdW-DF2's also tested for a magnet, and the other methods have spin only where it found one. Wavenumbers are with the slab held still, so by the reduced mass the stretch of a bond to one of its atoms is too low, by up to about half where that atom is much the lighter. Reactants and products are each at their lowest found, and apart, from runs that aren't among those timed here. Atoms count as bonded within 1.22 times the sum of their covalent radii plus 0.1 Å, and hollows of different stacking aren't told apart.", "search": "The learned potential PET-MAD began 18 scans and 40 guesses with the bonds half made, and refined the lowest, which it also tried at 24 other places. Another learned potential climbed from 32 copies of the lowest tops. DFT tried 2 of the lowest paths, and a lower one may exist. Moves between sites and conformers are taken to be faster than the step. One calculator jumped between all these structures, which is the likely cause of any warning on its trajectory's energy.", "known_errors": ["Against 15 barriers of small molecules on Ru, Rh, Ir and NiAl, derived from measurements (three are those of functionals that match molecular beams, one of them RPBE), the mean absolute error was 0.41 eV (46% of the mean size) in rev-vdW-DF2, 0.50 (55%) in r²SCAN+rVV10, 0.35 (39%) in optB88-vdW and 0.16 (18%) in RPBE. On average rev-vdW-DF2 put the 7 from the gas 0.56 eV (77%) too low, the 5 splittings on the surface 0.29 eV (31%) too low and the 3 recombinations 0.28 eV (22%) too high. In rev-vdW-DF2, 29 differences between them of over 0.2 eV (0.87 on average) were 58% off, and 86% had the right sign. So rev-vdW-DF2 missed our pass mark (0.2 eV and 25%, with differences under 50% off and 85% right in sign). RPBE met it. Trends between faces are barely tested. No measured case had a halogen, a precursor or a large ligand, or was on Mo or a silicide.", "In all 26 whole reactions that were checked against tabulated enthalpies (of metal halides, carbonyls and RuO₄), all four methods put the way from the gaseous precursor to the film too far uphill, by a mean 1.6 to 1.9 eV a molecule (47% to 57% of the mean size). Their spread doesn't show this error, and how it's shared among the steps is unknown.", "A random 162 steps were searched again on PET-MAD alone, about three times as hard and from another seed. In rev-vdW-DF2 its top was over 0.1 eV lower (about 14% of a typical barrier) in 24, and that much higher in 11. Only 10 of the lower ones were converged saddles that lead to the products, and those were at most 0.5 eV lower.", "As a test of the program alone, VASP made r²SCAN+rVV10 single points on the same structures for 1099 steps of smaller fragments without spin. Its barriers differed from our DFT code's by a mean 0.004 eV (0.6% of their mean size), and by at most 0.03."], "outcome": "The top is a saddle that was converged on DFT's forces, with a negative curvature along its mode. DFT relaxations from its two sides gave the structures before and after it. Those could stop at 0.05 eV/Å, so either may be a shelf and no true minimum.", "top_above_the_reactants_eV": {"rev-vdW-DF2": 1.11, "r²SCAN+rVV10": 1.34, "optB88-vdW": 1.04, "RPBE": 1.13, "range": "0.30 eV, 26% of their mean size (0.30 eV without RPBE)"}, "reaction_energy_eV": {"rev-vdW-DF2": 0.25, "r²SCAN+rVV10": 0.51, "optB88-vdW": 0.16, "RPBE": -0.04, "range": "0.55 eV, 229% of their mean size (0.35 eV without RPBE)", "signs": "differ, but only by RPBE's"}, "rates": {"about": "By transition-state theory, at kT/h over the highest in free energy of the top and the two sides, with no tunnelling, diffusion or count of equivalent paths. Where two fragments meet, a constant is per site, and is to be multiplied by both coverages. The adsorbate's atoms vibrate harmonically on a rigid slab, with imaginary modes and those under 50 cm⁻¹ raised to that, which understates the entropy of what is loosely bound.", "°C": [200, 300, 400], "forward": {"rev-vdW-DF2_zero_point_change_to_the_top_eV": -0.05, "rev-vdW-DF2_prefactor_over_the_top_at_300_°C_per_s": "3.2e+12", "log10_rate_constant_per_s": {"rev-vdW-DF2": [1.2, 3.2, 4.6], "r²SCAN+rVV10": [-1.3, 1.1, 2.9], "optB88-vdW": [2.0, 3.8, 5.2], "RPBE": [1.0, 3.0, 4.4], "range": [3.3, 2.7, 2.3], "range_without_RPBE": [3.3, 2.7, 2.3]}}, "backward": {"rev-vdW-DF2_zero_point_change_to_the_top_eV": -0.02, "rev-vdW-DF2_prefactor_over_the_top_at_300_°C_per_s": "9.0e+10", "log10_rate_constant_per_s": {"rev-vdW-DF2": [2.0, 3.5, 4.6], "r²SCAN+rVV10": [2.3, 3.8, 4.8], "optB88-vdW": [1.8, 3.4, 4.5], "RPBE": [-1.3, 0.9, 2.3], "range": [3.6, 2.9, 2.5], "range_without_RPBE": [0.5, 0.4, 0.3]}}}, "in_rev-vdW-DF2": {"apart": {"Ru(CH3)Cl3*": "Ru to 4 Al; C to 1 Al; Cl to 1 Al (×3)", "RuCl3*": "Ru to 4 Al and 1 Ru; Cl to 1 Al (×3)", "CH3*": "C to 1 Al"}, "along_the_path": {"before": {"eV_against_the_top_on_the_structures_mesh": -1.15, "parting_Ru1–C2_Å": 2.1, "bonded": "Ru to 4 Al; C to 1 Al; Cl to 1 Al (×3)"}, "top": {"eV_against_the_top_on_the_structures_mesh": 0.0, "parting_Ru1–C2_Å": 2.82, "bonded": "Ru to 2 Al; C to 1 Al; Cl to 1 Al (×3)"}, "after": {"eV_against_the_top_on_the_structures_mesh": -0.68, "parting_Ru1–C2_Å": 3.86, "bonded": "Ru to 2 Al; C to 1 Al; Cl to 2 Al; Cl to 1 Al (×2)"}}, "at_the_top": {"bonds_to_the_slab_Å": {"Ru1–Al(s)": [2.48, 2.48], "C2–Al(s)": [2.03], "Cl6–Al(s)": [2.51], "Cl7–Al(s)": [2.37], "Cl8–Al(s)": [2.48]}, "own_bonds_Å": {"C2–H3": 1.11, "Ru1–H4": 1.94, "C2–H4": 1.15, "C2–H5": 1.1, "Ru1–Cl6": 2.44, "Ru1–Cl7": 2.44, "Ru1–Cl8": 2.46}, "bader_charge_e": -3.0, "bader_charges_e": {"Ru1": -0.18, "C2": -0.65, "H3": -0.01, "H4": -0.08, "H5": 0.02, "Cl6": -0.68, "Cl7": -0.71, "Cl8": -0.7}, "work_function_eV": {"clean": 3.36, "with_it": 4.38}, "largest_move_of_a_slab_atom_Å": 0.3, "wavenumbers_cm-1": "47i 68 78 102 133 148 157 164 175 199 206 216 227 247 257 447 573 596 1208 1282 1380 2470 2904 2995", "structure_Å": "Ru1 0.00 0.00 1.99; C2 -2.61 -1.01 2.27; H3 -3.50 -0.43 2.57; H4 -1.80 -0.30 2.65; H5 -2.52 -1.88 2.94; Cl6 2.32 0.67 2.32; Cl7 0.24 -2.40 2.34; Cl8 -0.26 2.43 2.30; Al(s) -1.13 0.98 0.01; Al(s) 1.33 -0.67 0.00; Al(s) -2.77 -1.44 0.29; Al(s) 2.96 1.72 0.13; Al(s) -0.26 -3.14 0.14; Al(s) 0.44 3.40 0.13"}}, "notes": ["Past the top further bonds part, to give RuCl2* + CH3* + Cl*, so the path doesn't end at the equation's products, and any backward rate follows only from detailed balance."], "doubts": ["Some of these results are doubtful; see the notes after them."], "notes_on_the_results": {"doubts": ["RuCl3* is 0.34 eV higher in rev-vdW-DF2 in the lowest pose found with no bond past the usual limit."]}, "run_times": ["a search for a fragment's poses with the learned potential PET-MAD (92 atoms): 493 s on 16 vCPUs (AMD EPYC).", "a search for a step's saddles with the learned potential PET-MAD (92 atoms): 678 s on 16 vCPUs (AMD EPYC).", "rev-vdW-DF2 search for a saddle and its ends in our DFT code, with the learned potential PET-MAD choosing the steps, 2 runs (92 atoms): 1,040 to 1,648 s each on 16 vCPUs (AMD EPYC).", "rev-vdW-DF2 relaxation of a slab in our DFT code (84 atoms): 28 s on 16 vCPUs (AMD EPYC).", "rev-vdW-DF2 single point on a slab in our DFT code, with a search for lower electronic states, 3 runs (84 to 92 atoms): 19 to 318 s each on 16 vCPUs (AMD EPYC).", "r²SCAN+rVV10 single point on a slab in our DFT code, with a search for lower electronic states, 2 runs (84 to 92 atoms): 89 to 169 s each on 16 vCPUs (AMD EPYC).", "optB88-vdW single point on a slab in our DFT code, with a search for lower electronic states, 2 runs (84 to 92 atoms): 42 to 55 s each on 16 vCPUs (AMD EPYC).", "RPBE single point on a slab in our DFT code, with a search for lower electronic states, 2 runs (84 to 92 atoms): 21 to 49 s each on 16 vCPUs (AMD EPYC).", "searches for saddles and their ends with a learned potential, and not DFT (92 atoms): 28 s on one shared H100.", "rev-vdW-DF2 force constants of an adsorbate by finite differences in our DFT code, 2 runs (92 atoms): 514 to 558 s each on 16 vCPUs (AMD EPYC)."]}